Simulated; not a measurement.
{"formula": "Pb2P2S6", "space_group": "P2_1/c", "property": "effective masses", "method": {"name": "r²SCAN without spin–orbit coupling or phonons, as the bare bands' conductivity masses, averaged over each edge's carriers at 300 K", "program": "The DFT code and BoltzTraP2 26.3.1", "known_error": "Without spin–orbit coupling, masses in compounds of Tl, Pb, Bi, Po or At can be far off, and in our tests on two lead chalcogenides were about four times the measured ones or more."}, "notes": ["A carrier's mass is the harmonic mean over directions.", "The distance to the next band is the least at one k-point, among the states within 0.1 eV of the edge.", "Spin–orbit coupling on its heavy atoms can change the masses markedly.", "Coordinates of k are in the reciprocal axes of the conventional cell.", "The remaining notes are on the crystal's structure and ground state.", "The gap in r²SCAN is typically 20 to 30% too narrow, by our tests.", "With spin–orbit coupling a gap in r²SCAN is usually too narrow, so it needn't be nearer the real one than the gap without."], "structure": {"cell": {"a": 6.721, "b": 7.549, "c": 11.405, "beta": 124.42}, "sites": [["Pb", "4e", 0.2159, 0.1212, 0.2509], ["P", "4e", 0.1287, 0.6084, 0.0657], ["S", "4e", 0.0888, 0.1997, 0.9402], ["S", "4e", 0.278, 0.6905, 0.9625], ["S", "4e", 0.3665, 0.5034, 0.2598]], "relaxed_in": "r²SCAN", "starting_structure": "a calculated one from the Materials Project"}, "values": {"electron_mass_mₑ": 0.73, "electron_masses_by_direction_mₑ": {"normal to the bc plane": 0.38, "along c": 1.1, "along b": 1.7}, "electron_density_of_states_mass_mₑ": 1.8, "effective_density_of_conduction_states_at_300_K_per_cm3": 6.2e+19, "conduction_bottom_at": "near k = (0.5, 0.3, 0)", "distance_to_the_next_conduction_band_eV": 0.07, "hole_mass_mₑ": 2.0, "hole_masses_by_direction_mₑ": {"along b": 1.5, "at 5° from [10−1]": 2.3, "at 25° from the normal to the bc plane": 2.4}, "hole_density_of_states_mass_mₑ": 5.3, "effective_density_of_valence_states_at_300_K_per_cm3": 3.1e+20, "valence_top_at": "near k = (0.22, 0.47, −0.39)", "distance_to_the_next_valence_band_eV": 0.0}, "ground_state": {"method": "r²SCAN", "program": "dft", "energy_above_hull_meV_per_atom": 0, "magnetic_order": "none"}, "run_times": {"this_property": ["r²SCAN single point with band energies, 6 runs (20 atoms, 24 k-points): from 9 s (bands at 39 k-points) to 45 s (bands at 320 k-points) on 16 vCPUs (Intel Xeon), summing to 2.8 min.", "r²SCAN single point with band energies (20 atoms, 24 k-points, bands at 1 k-point): 18 s on 4 vCPUs (Intel Xeon).", "BoltzTraP2, band interpolation and Boltzmann transport (20 atoms, 8 bands, 781 irreducible k-points): 22 s on 4 vCPUs (Intel Xeon).", "Together these used 47 vCPU-minutes."]}}